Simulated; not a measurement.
{"formula": "KSr2MnBr8", "space_group": "P2/m", "property": "refractive index and optical absorption", "method": {"name": "r²SCAN+U+rVV10 by independent particles, moved to HSE06's gap, without excitons, local fields, phonons or spin–orbit coupling", "program": "dft", "known_error": "We have no test on magnets, and in our tests on 54 other crystals with direct gaps over 1.2 eV, it missed the refractive index measured below the gap by 3% on average."}, "notes": ["HSE06 can hold up moments and open a false gap in a compound that is really a metal, as many with one d electron or a mixed valence are.", "The onsets share the error of HSE06's gap. We have no test on such magnets, and in our tests on 44 magnetic insulators of 3d metals HSE06 missed the measured gap by 0.7 eV on average.", "The remaining notes are on the crystal's structure and ground state.", "In our tests on five chlorides and bromides, the gap in r²SCAN with a U was up to 1.5 eV too narrow.", "r²SCAN+U+rVV10 can choose the wrong magnetic order, or give one to a crystal that really has none."], "caution": "Some of these results are doubtful; see the notes after them.", "structure": {"cell": {"a": 6.469, "b": 8.967, "c": 7.123, "beta": 92.27}, "sites": [["K", "1a", 0, 0, 0], ["Sr", "2l", 0.5, 0.2616, 0.5], ["Mn", "1b", 0, 0.5, 0], ["Br", "2m", 0.273, 0, 0.6537], ["Br", "2n", 0.2313, 0.5, 0.6681], ["Br", "4o", 0.2356, 0.3027, 0.1297]], "relaxed_in": "r²SCAN+U+rVV10 (U = 1.7 eV on Mn)", "starting_structure": "a calculated one from the Alexandria database"}, "values": {"refractive_index_at_long_wavelengths": 1.9, "electronic_permittivity": 3.61, "refractive_index_at_589_nm": 1.91, "refractive_index_at_589_nm_by_polarisation": {"at 29° from c": 1.73, "along b": 1.94, "at 31° from a": 2.06}, "birefringence_at_long_wavelengths": 0.243, "birefringence_at_589_nm": 0.331, "abbe_number": null, "onset_of_direct_absorption_at_1_per_μm_eV": 1.34, "onset_above_band_gap_eV": 0.13, "onset_of_direct_absorption_at_10_per_μm_eV": 1.61, "direct_absorption_at_589_nm_per_μm": 3.2, "efficiency_of_an_ideal_solar_cell_0.5_μm_thick_by_direct_absorption_percent": 23.9}, "ground_state": {"method": "r²SCAN+U+rVV10", "program": "dft", "energy_above_hull_meV_per_atom": 120, "magnetic_order": "antiferromagnetic", "kind_of_order_is_decided_in_this_method": false}, "notes_on_the_results": {"notes": ["Every transition is moved up by 0.82 eV, which makes the least direct gap 1.28 eV, as in HSE06. The band gap in HSE06 is 1.21 eV, and without phonons nothing is absorbed between the two.", "The transition across r²SCAN+U+rVV10's least direct gap is forbidden or nearly so: its Kane energy 2|p|²/m is under 0.01 eV. No transition at that point up to 3.0 eV higher has a mean Kane energy of 1 eV.", "Some polarisation reaches 1 per μm at 1.30 eV, and at 1.75 eV all of them do, a spread of 0.45 eV. The first polarisation lies along b and the last at 24° from c, 90° apart. In between, the strongest absorption falls back to 0.00 per μm, at 1.48 eV.", "Up to 8 eV, the mean ε₂, smoothed by 0.1 eV, has 5 peaks, of which the lowest in energy and the most prominent are 1.6 at 1.7 eV, 2.7 at 3.9 eV, 1.1 at 5.3 eV and 2.8 at 7.0 eV.", "Light of 589 nm lies above the direct gap, so the index there is the real part of a complex one, which we haven't tested and which can change fast with the wavelength. The mean index doesn't rise from 656 nm to 486, where it is 1.81 and 1.72, so it has no Abbe number.", "Sunlight (AM1.5G) offers 39.3 mA/cm² above the band gap of 1.21 eV, of which a film 500 nm thick on a mirror, with no reflection at its front, absorbs 28.5 by direct transitions. With only the radiative loss of a perfect absorber with that gap, a film's efficiency would be 23.9%. That is as uncertain as the absorption near the edge.", "The shift exceeds the gap that it corrects, so the strength of the absorption near the edge is uncertain. Where that absorption is strong, the index is uncertain too, even at long wavelengths. In a magnet one shift for all transitions is crude, and those within an ion's own shell, which colour many such crystals, are missing.", "The remaining notes are on the crystal's structure and ground state.", "The magnetic order is undecided, since the lowest states are too close to rank with confidence.", "The gap depends on the order: in r²SCAN+U+rVV10 and on the same k-points, another state, with a net moment of 4.0 μB per formula unit, has a gap that is 0.06 eV narrower."]}, "run_times": {"this_property": ["HSE06 single point with band energies (24 atoms, 12 k-points, bands at 3 k-points, spin-polarised): 1.7 min on 32 vCPUs (Intel Xeon).", "r²SCAN+U+rVV10 single point with independent-particle optics (24 atoms, 54 k-points, 271 bands, k·p interpolation between the k-points, spin-polarised): 3.5 min on 16 vCPUs (Intel Xeon).", "r²SCAN+U+rVV10 single point with independent-particle optics (24 atoms, 54 k-points, 1 k-point for the optics, 62 empty bands, spin-polarised): 83 s on 16 vCPUs (Intel Xeon).", "Together these used 2.2 vCPU-hours."]}}